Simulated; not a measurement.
{"formula": "DyNpPo4", "space_group": "Imm2", "property": "Mössbauer parameters", "of": {"nucleus": "237Np"}, "method": {"name": "r²SCAN+rVV10", "program": "our DFT code", "known_error": "In our tests its isomer shifts missed 6 measured ones by 6 mm/s on average, of a range of 92."}, "notes": ["The parameters are for atoms at rest. They are calculated with harder PAW data than usual. Velocities are for the γ ray of 59.54 keV. The coupling is eQVzz, for the ground level's tabulated quadrupole moment Q of +3886 mb (Stone, IAEA, INDC(NDS)-0833, 2021).", "Spin–orbit coupling is left out, which can move the gradients at and beside Np and Po. In our tests it moved some heavy elements' by next to nothing, and Bi's in Bi₂Se₃ by over half.", "The gradients are those of the magnetic state, whose order, uneven filling of the orbitals or slight distortion can give a site a gradient or an asymmetry that the structure's symmetry forbids.", "The remaining notes are on the crystal's structure and ground state.", "Nearly all the compounds of Po from which the hull is built are copies of like elements' compounds, so a missing competing phase is likelier than usual.", "Dy is calculated as trivalent, with its 4f electrons held in the core, so their moment and levels are left out. Its PAW file is pslibrary's, regenerated with an added f projector that was set by agreement with VASP.", "A partly filled 5f shell has several states in r²SCAN, and a calculation can end in one that is up to 0.1 eV per atom above the lowest, with another gap and another ranking of the magnetic orders. In our tests, r²SCAN's volumes for metals with moments on uranium, plutonium or americium ran from 6% too small to 15% too large.", "The ground state's moments on neptunium are the spins alone, without the orbital moments that spin–orbit coupling brings. The real moments on neptunium, and their order, may be quite different, and in many such metals they vanish.", "DFT can miss strong correlation in the 5f bands of neptunium, so the real states at the Fermi level may be quite different.", "The ground state's values with spin–orbit coupling are our DFT code's without it, plus the changes that VASP finds in r²SCAN, since our DFT code can't add it with our PAW files that hold 4f electrons in the core.", "r²SCAN+rVV10 can give a metal moments that are too large, or that the real one lacks, and can choose the wrong order."], "caution": "The crystal's structure or ground state is in some doubt; see the notes after the results.", "values": {"sites": {"Np": {"isomer_shift_mm_per_s": 20, "quadrupole_coupling_mm_per_s": null}}}, "structure": {"cell": {"a": 4.317, "b": 6.332, "c": 14.655}, "sites": [["Dy", "2a", 0, 0, 0], ["Np", "2a", 0, 0, 0.2775], ["Po", "2b", 0, 0.5, 0.3456], ["Po", "2b", 0, 0.5, 0.9373], ["Po", "4d", 0, 0.2521, 0.6384]], "relaxed_in": "r²SCAN+rVV10", "starting_structure": "a guess, made by putting other elements into another crystal's structure, with its cell estimated from like compounds, by learned potentials and a fit to DFT's volumes"}, "ground_state": {"method": "r²SCAN+rVV10", "program": "our DFT code", "energy_above_hull_meV_per_atom": 31, "magnetic_order_without_4f_moments": "ferromagnetic", "kind_of_order_is_decided_in_this_method": false}, "notes_on_the_results": {"notes": ["At Np the calculation gives a quadrupole coupling eQVzz of +9.30 mm/s, from Vzz = +4.75 at 87° to its shortest bond (to Po) and η = 0.24, with Vzz in 10²¹ V/m².", "No quadrupole coupling is given as a value, since the f shell may be partly filled, and this calculation can't be relied on for which of its orbitals are filled.", "No hyperfine field is given, since at Np it usually comes mostly from the 5f electrons' orbital moment, which needs spin–orbit coupling.", "The isomer shift is against NpAl₂, from the density at the nucleus by a straight line that is fitted to the measured shifts of 6 sites. So few sites, of which only one is in a metal, make the known error itself unsure. The one of Np(VI) was missed by 16 mm/s when it was left out of the fit. We haven't compared this nucleus's calculated couplings with measured ones. Any hyperfine field from the 4f moments of Dy is left out.", "The remaining notes are on the crystal's structure and ground state.", "One compound that might be among its lowest competing phases, Np₂Po₃ (structure by analogy, space group I-42d, with 40 atoms in its primitive cell), went uncalculated, so the energy above the hull may be too low.", "The magnetic order is undecided, since an order that lay near or below parallel spins in rougher runs has no final run on this structure.", "A distortion to a lower symmetry shifts atoms by up to 0.02 Å, which is averaged out in the structure that is given.", "Spin–orbit coupling takes the ground state's density of states at the Fermi level from 0.40 to 0.56 per eV per atom. So large a change may come from a sharp peak, and is then unreliable."]}, "run_times": {"this_property": ["Our DFT code, r²SCAN+rVV10 single point with electric field gradients (12 atoms, 525 k-points, spin-polarised, 800 eV cutoff): 19 min on 32 vCPUs (Intel Xeon).", "Our DFT code, r²SCAN+rVV10 single point with electric field gradients (12 atoms, 240 k-points, spin-polarised, 800 eV cutoff): 16 min on 16 vCPUs (Intel Xeon).", "Together these used 14 vCPU-hours."]}}